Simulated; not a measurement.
{"formula": "BaY2CuO5", "space_group": "Pnma", "property": "magnetic order and moments", "units": {"net spin moment": "μB per formula unit", "spin moment of Cu": "μB"}, "notes": ["An atom's calculated moment is the spin within a sphere whose radius is about 0.4 of its shortest bond. That isn't what is measured: in an ionic crystal it leaves out part of the ion's spin, a tenth in one test. So no difference from a measured moment is worked out.", "The measured volume is a single paper's, mostly at room temperature, and other papers' can differ from it by 1 or 2%.", "A ground state's magnetic order is among collinear orders.", "A ground state's net spin moment is of the spins alone.", "A ground state's spin moment of Cu is of the spin within an atomic sphere.", "A hybrid's magnetic order is among a few collinear orders from r²SCAN's search.", "The starting structure is a measured one from the Crystallography Open Database, with 36 atoms in the primitive cell.", "The ground states with a U are in r²SCAN+U (U = 3 eV on Cu).", "Each ground state has the lowest of a few collinear magnetic orders, which needn't be the real crystal's.", "A method without structure_from relaxed the crystal itself. Its time sums all of its runs on this crystal, with any search of magnetic orders. A method with structure_from starts from that ground state, whose runs its time leaves out, and so does one with relaxed_again_from, which then relaxes the crystal by its own method. Runs on elements and free atoms, which many crystals share, are mostly left out too. Machines differ, so like runs' times can differ severalfold. K-points are counted before symmetry."], "calculated": {"the local density approximation": [{"method": "LDA", "program": "dft", "qualified_as": {"net spin moment": "in its own antiferromagnetic order"}, "values": {"magnetic order": "antiferromagnetic", "net spin moment": 0.0, "spin moment of Cu": 0.51}, "volume_above_measured_percent": -5.0, "vCPU_hours": 4.0, "longest_run": "LDA single point with band energies (72 atoms, 54 k-points, bands at 64 k-points, spin-polarised): 3.5 min on 16 vCPUs (Intel Xeon)"}], "GGAs": [{"method": "BLYP", "program": "dft", "qualified_as": {"net spin moment": "in its own antiferromagnetic order"}, "values": {"magnetic order": "antiferromagnetic", "net spin moment": 0.0, "spin moment of Cu": 0.53}, "volume_above_measured_percent": 6.8, "vCPU_hours": 4.1, "longest_run": "BLYP single point with band energies (72 atoms, 45 k-points, bands at 48 k-points, spin-polarised): 3.2 min on 16 vCPUs (Intel Xeon)"}, {"method": "PBE", "program": "dft", "qualified_as": {"net spin moment": "in its own antiferromagnetic order"}, "values": {"magnetic order": "antiferromagnetic", "net spin moment": 0.0, "spin moment of Cu": 0.54}, "volume_above_measured_percent": 2.6, "vCPU_hours": 4.0, "longest_run": "PBE single point with band energies (72 atoms, 48 k-points, bands at 48 k-points, spin-polarised): 2.5 min on 16 vCPUs (Intel Xeon)"}, {"method": "PBEsol", "program": "dft", "qualified_as": {"net spin moment": "in its own antiferromagnetic order"}, "values": {"magnetic order": "antiferromagnetic", "net spin moment": 0.0, "spin moment of Cu": 0.54}, "volume_above_measured_percent": -2.0, "vCPU_hours": 6.0, "longest_run": "PBEsol single point with band energies (72 atoms, 48 k-points, bands at 45 k-points, spin-polarised): 8.3 min on 16 vCPUs (Intel Xeon)"}, {"method": "revPBE", "program": "dft", "qualified_as": {"net spin moment": "in its own antiferromagnetic order"}, "values": {"magnetic order": "antiferromagnetic", "net spin moment": 0.0, "spin moment of Cu": 0.55}, "volume_above_measured_percent": 5.1, "vCPU_hours": 4.0, "longest_run": "revPBE single point with band energies (72 atoms, 45 k-points, bands at 48 k-points, spin-polarised): 2.2 min on 16 vCPUs (Intel Xeon)"}, {"method": "RPBE", "program": "dft", "qualified_as": {"net spin moment": "in its own antiferromagnetic order"}, "values": {"magnetic order": "antiferromagnetic", "net spin moment": 0.0, "spin moment of Cu": 0.55}, "volume_above_measured_percent": 6.1, "vCPU_hours": 4.8, "longest_run": "RPBE single point with band energies (72 atoms, 45 k-points, bands at 48 k-points, spin-polarised): 3.2 min on 16 vCPUs (Intel Xeon)"}], "GGAs with dispersion forces": [{"method": "PBE+D3", "program": "dft", "qualified_as": {"net spin moment": "in its own antiferromagnetic order"}, "values": {"magnetic order": "antiferromagnetic", "net spin moment": 0.0, "spin moment of Cu": 0.55}, "volume_above_measured_percent": 0.0, "vCPU_hours": 3.7, "longest_run": "PBE+D3 single point with band energies (72 atoms, 48 k-points, bands at 48 k-points, spin-polarised): 1.7 min on 16 vCPUs (AMD EPYC)"}, {"method": "revPBE+D3", "program": "dft", "qualified_as": {"net spin moment": "in its own antiferromagnetic order"}, "values": {"magnetic order": "antiferromagnetic", "net spin moment": 0.0, "spin moment of Cu": 0.55}, "volume_above_measured_percent": 0.1, "vCPU_hours": 3.8, "longest_run": "revPBE+D3 single point with band energies (72 atoms, 48 k-points, bands at 56 k-points, spin-polarised): 2.6 min on 16 vCPUs (Intel Xeon)"}], "meta-GGAs": [{"method": "r²SCAN", "program": "dft", "qualified_as": {"net spin moment": "in its own antiferromagnetic order"}, "values": {"magnetic order": "antiferromagnetic", "net spin moment": 0.0, "spin moment of Cu": 0.63}, "volume_above_measured_percent": 0.2, "vCPU_hours": 4.3, "longest_run": "r²SCAN single point with band energies (72 atoms, 48 k-points, bands at 55 k-points, spin-polarised): 3.9 min on 16 vCPUs (Intel Xeon)"}, {"method": "r²SCAN+D3", "program": "dft", "qualified_as": {"net spin moment": "in its own antiferromagnetic order"}, "values": {"magnetic order": "antiferromagnetic", "net spin moment": 0.0, "spin moment of Cu": 0.63}, "volume_above_measured_percent": -0.9, "vCPU_hours": 6.0, "longest_run": "r²SCAN+D3 single point with band energies (72 atoms, 48 k-points, bands at 55 k-points, spin-polarised): 7.1 min on 16 vCPUs (Intel Xeon)"}, {"method": "r²SCAN+D4", "program": "dft", "qualified_as": {"net spin moment": "in its own antiferromagnetic order"}, "values": {"magnetic order": "antiferromagnetic", "net spin moment": 0.0, "spin moment of Cu": 0.63}, "volume_above_measured_percent": -0.6, "vCPU_hours": 4.3, "longest_run": "r²SCAN+D4 single point with band energies (72 atoms, 48 k-points, bands at 32 k-points, spin-polarised): 2.6 min on 16 vCPUs (Intel Xeon)"}, {"method": "r²SCAN+rVV10", "program": "dft", "qualified_as": {"net spin moment": "in its own antiferromagnetic order"}, "values": {"magnetic order": "antiferromagnetic", "net spin moment": 0.0, "spin moment of Cu": 0.63}, "volume_above_measured_percent": -0.9, "vCPU_hours": 3.8, "longest_run": "r²SCAN+rVV10 single point with band energies (72 atoms, 48 k-points, bands at 32 k-points, spin-polarised): 2.9 min on 16 vCPUs (Intel Xeon)"}], "functionals with a Hubbard U": [{"method": "r²SCAN+U", "program": "dft", "qualified_as": {"net spin moment": "in its own antiferromagnetic order"}, "values": {"magnetic order": "antiferromagnetic", "net spin moment": 0.0, "spin moment of Cu": 0.65}, "volume_above_measured_percent": 0.3, "vCPU_hours": 4.8, "longest_run": "r²SCAN+U single point with band energies (72 atoms, 48 k-points, bands at 46 k-points, spin-polarised): 3.0 min on 16 vCPUs (AMD EPYC)"}], "hybrid functionals": [{"method": "B3LYP", "program": "dft", "qualified_as": {"magnetic order": "its energy against the other sort of order wasn't established", "net spin moment": "in its own antiferromagnetic order"}, "values": {"magnetic order": "antiferromagnetic", "net spin moment": 0.0, "spin moment of Cu": 0.67}, "volume_above_measured_percent": 3.4, "vCPU_hours": 15, "longest_run": "r²SCAN single point with band energies (72 atoms, 48 k-points, bands at 47 k-points, spin-polarised): 8.1 min on 16 vCPUs (Intel Xeon)"}, {"method": "HSE06", "program": "dft", "qualified_as": {"magnetic order": "its energy against the other sort of order wasn't established", "net spin moment": "in its own antiferromagnetic order"}, "values": {"magnetic order": "antiferromagnetic", "net spin moment": 0.0, "spin moment of Cu": 0.71}, "volume_above_measured_percent": -0.2, "vCPU_hours": 15, "longest_run": "HSE06 single point (72 atoms, 3 k-points, spin-polarised): 9.3 min on 32 vCPUs (AMD EPYC)"}, {"method": "HSE06+D3", "program": "dft", "qualified_as": {"magnetic order": "its energy against the other sort of order wasn't established", "net spin moment": "in its own antiferromagnetic order"}, "values": {"magnetic order": "antiferromagnetic", "net spin moment": 0.0, "spin moment of Cu": 0.71}, "volume_above_measured_percent": -3.4, "vCPU_hours": 13, "longest_run": "HSE06+D3 single point (72 atoms, 3 k-points, spin-polarised): 7.4 min on 32 vCPUs (Intel Xeon)"}, {"method": "HSEsol", "program": "dft", "qualified_as": {"magnetic order": "its energy against the other sort of order wasn't established", "net spin moment": "in its own antiferromagnetic order"}, "values": {"magnetic order": "antiferromagnetic", "net spin moment": 0.0, "spin moment of Cu": 0.7}, "volume_above_measured_percent": -3.1, "vCPU_hours": 41, "longest_run": "HSEsol relaxation (36 atoms, 6 k-points, spin-polarised, 8 steps): 30 min on 16 vCPUs (Intel Xeon)"}, {"method": "PBE0", "program": "dft", "qualified_as": {"magnetic order": "its energy against the other sort of order wasn't established", "net spin moment": "in its own antiferromagnetic order"}, "values": {"magnetic order": "antiferromagnetic", "net spin moment": 0.0, "spin moment of Cu": 0.71}, "volume_above_measured_percent": -0.2, "vCPU_hours": 14, "longest_run": "r²SCAN single point with band energies (72 atoms, 48 k-points, bands at 55 k-points, spin-polarised): 9.4 min on 16 vCPUs (Intel Xeon)"}, {"method": "r²SCAN0", "program": "dft", "qualified_as": {"magnetic order": "its energy against the other sort of order wasn't established", "net spin moment": "in its own antiferromagnetic order"}, "values": {"magnetic order": "antiferromagnetic", "net spin moment": 0.0, "spin moment of Cu": 0.75}, "volume_above_measured_percent": -1.2, "vCPU_hours": 12, "longest_run": "r²SCAN0 single point (72 atoms, 3 k-points, spin-polarised): 7.1 min on 32 vCPUs (Intel Xeon)"}, {"method": "r²SCANh", "program": "dft", "qualified_as": {"magnetic order": "its energy against the other sort of order wasn't established", "net spin moment": "in its own antiferromagnetic order"}, "values": {"magnetic order": "antiferromagnetic", "net spin moment": 0.0, "spin moment of Cu": 0.68}, "volume_above_measured_percent": -0.4, "vCPU_hours": 16, "longest_run": "r²SCANh single point (72 atoms, 3 k-points, spin-polarised): 11 min on 32 vCPUs (Intel Xeon)"}]}}